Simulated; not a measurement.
{"formula": "LiTbSe2", "space_group": "R-3m", "property": "refractive index and optical absorption", "method": {"name": "r²SCAN by independent particles, moved to HSE06's gap, without excitons, local fields, phonons or spin–orbit coupling", "program": "our DFT code"}, "notes": ["The 4f electrons of Tb are held in the core, so every transition from or to them is missing, and the real crystal can absorb light below these onsets.", "The onsets share the error of HSE06's gap. In our tests on six semiconductors with 4f electrons in the core, HSE06's gap was narrower than the measured one, mostly an edge of absorption, by 0.35 eV on average and by up to 0.6.", "Coordinates of k are in the reciprocal axes of the conventional cell.", "The remaining notes are on the crystal's structure and ground state.", "Tb is calculated as trivalent, with its 4f electrons held in the core, so their moment and levels are left out. Its PAW file is pslibrary's, regenerated with an added f projector that was set by agreement with VASP.", "The gap in r²SCAN is typically 20 to 30% too narrow, by our tests."], "caution": "Some of these results are doubtful; see the notes after them.", "values": {"refractive_index_at_long_wavelengths": 2.46, "electronic_permittivity": 6.07, "refractive_index_at_589_nm": 2.63, "refractive_index_at_589_nm_by_polarisation": {"across c": 2.68, "along c": 2.53}, "birefringence_at_long_wavelengths": 0.107, "birefringence_at_589_nm": 0.144, "abbe_number": null, "onset_of_direct_absorption_at_1_per_μm_eV": 3.52, "onset_above_band_gap_eV": 1.22, "onset_of_direct_absorption_at_10_per_μm_eV": 3.55, "direct_absorption_at_589_nm_per_μm": 0, "efficiency_of_an_ideal_solar_cell_0.5_μm_thick_by_direct_absorption_percent": 0.7}, "structure": {"cell": {"a": 4.074, "c": 19.484}, "sites": [["Li", "3a", 0, 0, 0], ["Tb", "3b", 0, 0, 0.5], ["Se", "6c", 0, 0, 0.2507]], "relaxed_in": "r²SCAN", "starting_structure": "a calculated one from the Materials Project"}, "ground_state": {"method": "r²SCAN", "program": "our DFT code", "energy_above_hull_meV_per_atom": 0, "magnetic_order_without_4f_moments": "none"}, "notes_on_the_results": {"notes": ["Every transition is moved up by 0.49 eV, which makes the least direct gap 3.52 eV, as in HSE06. The band gap in HSE06 is 2.30 eV, and without phonons nothing is absorbed between the two.", "The transition across r²SCAN's least direct gap, at the zone-boundary point k = (0, 0.5, 1), is allowed: its Kane energy 2|p|²/m is 2.23 eV, as a mean over polarisations (1.1 across c and 4.5 along c). Another strong transition lies only 0.13 eV higher, and isn't counted.", "Up to 11 eV, the mean ε₂, smoothed, has peaks of 12 at 4.0 eV and 11 at 6.4 eV.", "The mean index rises by 0.1486 from 656 to 486 nm, for an Abbe number of 11.0, which doesn't count, since with phonons the crystal would absorb some of that light across its indirect gap.", "Sunlight (AM1.5G) offers 8.9 mA/cm² above the band gap of 2.30 eV, of which a film 500 nm thick on a mirror, with no reflection at its front, absorbs 0.4 by direct transitions. With only the radiative loss of a perfect absorber with that gap, a film's efficiency would be 0.7%. With so indirect a gap a real film also absorbs with a phonon's help, as silicon does, and could be far more efficient.", "The remaining notes are on the crystal's structure and ground state.", "Learned potentials relaxed some other structures of this formula and put them higher, and DFT didn't calculate them, so one may still be lower."], "on_the_method": {"known_error": "We have no test with 4f electrons held in the core, and in our tests on 54 other crystals with direct gaps over 1.2 eV, it missed the refractive index measured below the gap by 3% on average."}}, "run_times": {"this_property": ["Our DFT code, HSE06 single point with band energies (4 atoms, 108 k-points, bands at 3 k-points): 21 s on 16 vCPUs (Intel Xeon).", "Our DFT code, r²SCAN single point with independent-particle optics, 2 runs (4 atoms, 196 k-points): 6 s (1 k-point for the optics, 14 empty bands) and 38 s (24 empty bands) on 4 vCPUs.", "Together these used 8.5 vCPU-minutes."]}}